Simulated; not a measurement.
{"formula": "W5Si3", "space_group": "I4/mcm", "property": "dilute substitutional solute", "of": {"solute": "Ca"}, "method": {"name": "r²SCAN supercell, relaxed in a fixed cell and corrected for its strain", "program": "dft", "known_error": "In pure non-magnetic metals, plain r²SCAN missed 22 measured heats of solution by 0.13 eV on average and up to 0.5, 32 changes of volume by 0.6 Å³ and up to 3.8, with transition metals' the worst, and 18 bindings with a vacancy by 0.07 eV and up to 0.2, and all three heats at saturation were 0.3 to 0.7 eV too high; no compound was checked."}, "notes": ["One atom of Ca took the place of one of W or Si in a supercell of 48 atoms that repeats every 9.6 Å, and the atoms were relaxed in the fixed cell. Each of four unlike sites was calculated.", "No site between the atoms was calculated. Each relaxation kept its starting symmetry, so a lower form with less would have been missed. Zero-point motion and the entropy of vibrations are left out.", "An element's sites are numbered in the order in which the structure lists them.", "The values leave out spin–orbit coupling."], "values": {"replaces": "W", "site": ["W", "16k", 0.0755, 0.2236, 0], "heat_of_solution_from_its_element_eV": 1.39, "chemical_potential_of_the_replaced_atom_for_that_heat_from_its_element_eV": 0.0, "heat_of_solution_at_saturation_eV": 2.14, "change_of_volume_Å3_per_solute_atom": 7.5}, "structure": {"cell": {"a": 9.618, "c": 4.941}, "sites": [["W", "4b", 0, 0.5, 0.25], ["W", "16k", 0.0755, 0.2236, 0], ["Si", "4a", 0, 0, 0.25], ["Si", "8h", 0.1678, 0.6678, 0]], "relaxed_in": "r²SCAN", "starting_structure": "a calculated one from the Materials Project"}, "ground_state": {"method": "r²SCAN", "program": "dft", "energy_above_hull_meV_per_atom": 20, "magnetic_order": "none"}, "notes_on_the_results": {"notes": ["Its heat of solution on W2 is 1.39 eV, counted from fcc Ca (space group Fm-3m). That is for the growth of the host that favours the solute most, with a chemical potential, counted from the element at 0 K, of 0.00 eV for W, in equilibrium with solid W₃Si₄ from Alexandria. It would be 2.78 eV on W1, 4.55 eV on Si2 and 6.31 eV on Si1, in the growth that favours each. At saturation the heat on W2 is 2.14 eV, with chemical potentials, counted from the elements at 0 K, of −0.75 eV for Ca and 0.00 eV for W, in equilibrium with solid W₂Si from OQMD and solid CaSi from the Materials Project. That heat depends on how stable solid W₂Si really is, for which only a predicted structure was used. The higher that is, the less dissolves. The host lies 20 meV per atom above its competing phases, which set the chemical potentials. Its own atoms' are on average that much higher, and one element's may be several times that, which would shift the heats.", "Relaxing moves the nearest atoms: 6 Si by 0.01 to 0.11 Å outwards; 5 W by 0.06 Å outwards on average. By the cell's stress and the host's bulk modulus, each atom of Ca would swell the crystal by 7.5 Å³, or 52% of a mean atom's volume. For the fixed cell's strain, 0.05 eV has been taken off its energy there. No moment was put on the solute."]}, "run_times": {"this_property": ["Choice of a supercell: 3 s on 16 vCPUs (AMD EPYC).", "r²SCAN single point, 11 runs: from 31 s (48 atoms, 3×3×3 k-mesh, spin-polarised) to 2.9 min (48 atoms, 200 k-points) on 16 vCPUs (AMD EPYC), summing to 12 min.", "r²SCAN relaxation in a fixed cell, 8 runs (48 atoms, 3×3×3 k-mesh): from 22 s (4 steps) to 50 s (6 steps) on 16 vCPUs (AMD EPYC), summing to 4.4 min.", "Together these used 4.4 vCPU-hours.", "Its runs, timed or not, include those on the perfect crystal, but not any shared ones behind its elements' energies and its competing phases."]}}